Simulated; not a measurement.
{"formula": "BaNiRhAs2", "space_group": "I-4m2", "property": "relaxed structure and formation energy", "method": {"name": "r²SCAN", "program": "dft", "known_error": "On compounds other than oxides and halides in our tests, it missed measured formation enthalpies by 0.06 eV per atom and volumes by 1.6% on average. Its competing phases and elements may have used any of our builds. Put on one zero, their energies agreed within 0.13 meV per atom in nine of ten, but about one magnetic run in fifty ended in another state."}, "notes": ["A learned potential took the relaxation's first steps, and DFT finished it. No distortion of lower symmetry was looked for, except any that an order of spins or orbitals brings, so the crystal may be unstable against one.", "The hull is built from a list of measured and predicted phases of these elements, in the same method. Most of those were relaxed by a learned potential and then loosely by DFT, which in a few left the potential's cell as it was.", "In our tests the cohesive energies of 22 transition metals missed by 0.4 eV per atom on average, and a compound carries its elements' errors in proportion.", "The states at the Fermi level are averaged over about 0.1 eV.", "Our list of phases has no other structure of this formula, so none was compared."], "values": {"formation_energy_eV_per_atom": -0.799, "energy_above_hull_meV_per_atom": 43, "cohesive_energy_eV_per_atom": 4.37, "band_gap_eV": 0.0, "states_at_fermi_level_per_eV_per_atom": 0.81, "unenhanced_sommerfeld_coefficient_mJ_per_K2_per_mol_of_atoms": 1.91, "density_g_per_cm3": 7.1, "volume_Å3_per_atom": 20.98, "magnetic_order": "none", "dimensions_of_bonding": 3, "is_polar": false, "nearest_neighbours_Å": {"Ni–As": 2.4, "Rh–As": 2.4, "Ba–As": 3.45}, "neighbours": {"Ba": "8 As at 3.45 Å [BaAs₈ cube]", "Ni": "4 As at 2.40 Å and 4 Rh at 2.91 Å [NiAs₄ tetrahedron, angles 105 to 118°]", "Rh": "4 As at 2.40 Å and 4 Ni at 2.91 Å [RhAs₄ tetrahedron, angles 105 to 118°]", "As": "2 Ni at 2.40 Å, 2 Rh at 2.40 Å and 4 Ba at 3.45 Å"}, "shortest_distances_of_other_pairs_Å": {"Ba–Ni": 3.72, "Ba–Rh": 3.72}, "lowest_mixture_of_other_formulas": [{"formula": "BaNi2As2", "space_group": "I4/mmm", "share_of_atoms": 0.5, "formation_energy_eV_per_atom": -0.748, "structure_is_from": "the Materials Project"}, {"formula": "BaRh2As2", "space_group": "I4/mmm", "share_of_atoms": 0.5, "formation_energy_eV_per_atom": -0.937, "structure_is_from": "the Materials Project"}], "energy_above_that_mixture_meV_per_atom": 43}, "structure": {"cell": {"a": 4.111, "c": 12.417}, "sites": [["Ba", "2a", 0, 0, 0], ["Ni", "2c", 0, 0.5, 0.25], ["Rh", "2d", 0, 0.5, 0.75], ["As", "4e", 0, 0, 0.3497]], "relaxed_in": "r²SCAN", "before_relaxation": {"source": "a calculated one from the Open Quantum Materials Database", "space_group": "I-4m2", "cell": {"a": 4.175, "c": 12.313}, "sites": [["Ba", "2a", 0, 0, 0], ["Ni", "2c", 0, 0.5, 0.25], ["Rh", "2d", 0, 0.5, 0.75], ["As", "4e", 0, 0, 0.3515]]}}, "notes_on_the_results": {"notes": ["Through its 8 As, Ba shares faces with 4 Ba, edges with 4 Ba, 4 Ni and 4 Rh, and corners with 8 Ni and 8 Rh. Through its 4 As, Ni shares edges with 4 Ba and 4 Rh, and corners with 8 Ba and 4 Ni (Ni–As–Ni 118°). Through its 4 As, Rh shares edges with 4 Ba and 4 Ni, and corners with 8 Ba and 4 Rh (Rh–As–Rh 118°).", "The formation energy is relative to bcc Ba, ferromagnetic fcc Ni, fcc Rh and black As (not its usual form).", "No lower state came from starting with parallel or opposed spins. The first, coarse run had moments, which died in the relaxation."]}, "run_times": {"relaxation_and_ground_state": ["The learned potential PET-OMat, first guess at the structure, which DFT may not use (5 atoms): 10 s on 4 vCPUs (AMD EPYC).", "r²SCAN single point, 13 runs: from 9 s (5 atoms, 288 k-points, light settings) to 37 s (10 atoms, 144 k-points, spin-polarised, light settings) on 4 vCPUs (AMD EPYC), summing to 4.1 min.", "r²SCAN single point (10 atoms, 144 k-points, spin-polarised, light settings): 15 s on 16 vCPUs (AMD EPYC).", "r²SCAN relaxation, 2 runs (5 atoms, 400 k-points, spin-polarised, 5 steps): 35 to 42 s each on 4 vCPUs (AMD EPYC).", "r²SCAN single point with band energies (5 atoms, 400 k-points, bands at 184 k-points): 25 s on 4 vCPUs (AMD EPYC).", "Together these used 28 vCPU-minutes."]}}